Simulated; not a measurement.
{"series": "Au on Ge's site in different crystals, at a charge of −1, as a scatterer of heat", "what_changes": "the host, in order of its own conductivity", "about": "These values are gathered from the members' own records, and the series may have further members that aren't given here. A pair of members is compared in the methods that have both. The methods disagree on it if two put it in opposite orders, each by more than any stated margin, and it's otherwise too close to tell if one is within that margin. Signs are counted likewise. A percentage is null where the mean size is within the margin. Agreement between methods doesn't show that they're right.", "quantities": [{"quantity": "the thermal resistivity that 1e20 defects per cm³ add at 300 K, in m K/kW", "methods_and_checks": ["Each value is from VASP's force constants in that method, our T-matrix for one defect, and phono3py's Boltzmann equation, with our own sum over the three lowest branches. HSE06 and PBEsol take part of their force constants from r²SCAN, so the three aren't independent. Scattering by free carriers is left out, and for dopants that give them the measured added resistivity is typically four times r²SCAN's. For other impurities r²SCAN's is typically off by a factor of 1.6, either way. Both missed our pass mark of 1.5. Defects nearly always lower the conductivity, so the tally of signs says little here."], "members": [{"member": "Ge", "note": "It's rough in r²SCAN and HSE06, for a reason that its own record gives.", "r²SCAN": 25.9, "HSE06": 24.3}, {"member": "ordered SiGe", "note": "It's rough in every method, for a reason that its own record gives.", "r²SCAN": 23.6, "HSE06": 22.4, "PBEsol": 26.5}], "agreement": {"all methods": {"on_each_member's_sign": {"agree": 2, "disagree": 0}, "on_each_pair's_order": {"agree": 1, "disagree": 0}}, "HSE06 against r²SCAN": {"on_each_member's_sign": {"agree": 2, "disagree": 0}, "on_each_pair's_order": {"agree": 1, "disagree": 0}, "mean_difference": -1.4, "mean_absolute_difference_as_percent_of_the_mean_size": 5.7, "mean_absolute_difference_in_changes_between_members_as_percent_of_their_mean_size": 17.4}}}, {"quantity": "the fall in the conductivity, as a mean over directions, at 300 K with 1e20 defects per cm³, in per cent", "methods_and_checks": ["Each value is from VASP's force constants in that method, our T-matrix for one defect, and phono3py's Boltzmann equation, with our own sum over the three lowest branches. HSE06 and PBEsol take part of their force constants from r²SCAN, so the three aren't independent. Scattering by free carriers is left out, and for dopants that give them the measured added resistivity is typically four times r²SCAN's. For other impurities r²SCAN's is typically off by a factor of 1.6, either way. Both missed our pass mark of 1.5. Defects nearly always lower the conductivity, so the tally of signs says little here."], "members": [{"member": "Ge", "note": "It's rough in r²SCAN and HSE06, for a reason that its own record gives.", "r²SCAN": 60.0, "HSE06": 60.8}, {"member": "ordered SiGe", "note": "It's rough in every method, for a reason that its own record gives.", "r²SCAN": 75.1, "HSE06": 74.9, "PBEsol": 74.0}], "agreement": {"margin": 1.0, "all methods": {"on_each_member's_sign": {"agree": 2, "disagree": 0}, "on_each_pair's_order": {"agree": 1, "disagree": 0}}, "HSE06 against r²SCAN": {"on_each_member's_sign": {"agree": 2, "disagree": 0}, "on_each_pair's_order": {"agree": 1, "disagree": 0}, "mean_difference": 0.3, "mean_absolute_difference_as_percent_of_the_mean_size": 0.7, "mean_absolute_difference_in_changes_between_members_as_percent_of_their_mean_size": 6.6}}}, {"quantity": "the guest's mean stiffness against being moved alone, as a change in per cent from that of the atom that it replaces", "methods_and_checks": ["Each value is from VASP's force constants in that method, our T-matrix for one defect, and phono3py's Boltzmann equation, with our own sum over the three lowest branches. HSE06 and PBEsol take part of their force constants from r²SCAN, so the three aren't independent. Scattering by free carriers is left out, and for dopants that give them the measured added resistivity is typically four times r²SCAN's. For other impurities r²SCAN's is typically off by a factor of 1.6, either way. Both missed our pass mark of 1.5."], "members": [{"member": "Ge", "note": "It's rough in r²SCAN and HSE06, for a reason that its own record gives.", "r²SCAN": -17.0, "HSE06": -19.0}, {"member": "ordered SiGe", "note": "It's rough in every method, for a reason that its own record gives.", "r²SCAN": -14.0, "HSE06": -17.0, "PBEsol": -9.0}], "agreement": {"margin": 2.0, "all methods": {"on_each_member's_sign": {"agree": 2, "disagree": 0}, "on_each_pair's_order": {"agree": 0, "disagree": 0, "too_close_to_tell": 1}}, "HSE06 against r²SCAN": {"on_each_member's_sign": {"agree": 2, "disagree": 0}, "on_each_pair's_order": {"agree": 0, "disagree": 0, "too_close_to_tell": 1}, "mean_difference": -2.5, "mean_absolute_difference_as_percent_of_the_mean_size": 16.1, "mean_absolute_difference_in_changes_between_members_as_percent_of_their_mean_size": 33.3}}}]}